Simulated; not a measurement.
{"formula": "LaRhPdSnSb", "space_group": "P4/nmm", "property": "electric field gradients and quadrupole couplings", "method": {"name": "r²SCAN", "program": "our DFT code", "known_error": "In our tests on 74 crystals, none a known magnet or with a U, 83 quadrupole couplings lay typically 10% from the measured ones, but small ones can be far off, and in four salts with nearly degenerate d orbitals Fe's Mössbauer splittings were mostly 1.6 to 3 times too large."}, "notes": ["The gradients are for atoms at rest. Vzz is the tensor's principal value of largest size. A coupling is the size of eQVzz/h, for the isotope's tabulated quadrupole moment Q (Stone, IAEA, INDC(NDS)-0833, 2021).", "Spin–orbit coupling is left out, which can move the gradients at and beside Sn and Sb. In our tests it moved some heavy elements' by next to nothing, and Bi's in Bi₂Se₃ by over half.", "The gradient at Pd is what is left of large parts that cancel. In our repeats of gradients over 0.3 × 10²¹ V/m² that passed our other checks, our DFT code's and VASP's sizes differed by over a quarter at 3 of 36 sites of Pd and 12 of 55 of Pt.", "The gradients are those of the magnetic state, whose order, uneven filling of the orbitals or slight distortion can give a site a gradient or an asymmetry that the structure's symmetry forbids. Where it makes a site's atoms differ, the largest is given. An NQR line leaves out the hyperfine field of that order, which would split it.", "The remaining notes are on the crystal's structure and ground state.", "The magnetic orders were compared without spin–orbit coupling, which is strong on Rh, and can change which is lowest."], "caution": "Some of these results are doubtful; see the notes after them.", "values": {"sites": {"La": {"Vzz_1e21_V_per_m2": 2.4, "asymmetry": 0.0, "isotope": "139La", "quadrupole_coupling_size_MHz": 12.0, "highest_NQR_line_MHz": 2.56}, "Rh": {"Vzz_1e21_V_per_m2": -4.62, "asymmetry": 0.0}, "Pd": {"Vzz_1e21_V_per_m2": -1.28, "asymmetry": 0.0, "isotope": "105Pd", "quadrupole_coupling_size_MHz": 20.4, "highest_NQR_line_MHz": 6.12}, "Sn": {"Vzz_1e21_V_per_m2": -14.1, "asymmetry": 0.0}, "Sb": {"Vzz_1e21_V_per_m2": 0.78, "asymmetry": 0.0, "Vzz_axis": "along c (towards a neighbouring Pd)", "isotope": "121Sb", "quadrupole_coupling_size_MHz": 10.2, "highest_NQR_line_MHz": 3.05}}}, "structure": {"origin_choice": 2, "cell": {"a": 4.482, "c": 11.027}, "sites": [["La", "2c", 0.25, 0.25, 0.2382], ["Rh", "2a", 0.75, 0.25, 0], ["Pd", "2c", 0.25, 0.25, 0.6367], ["Sn", "2b", 0.75, 0.25, 0.5], ["Sb", "2c", 0.25, 0.25, 0.8734]], "relaxed_in": "r²SCAN", "starting_structure": "a calculated one from the Open Quantum Materials Database"}, "ground_state": {"method": "r²SCAN", "program": "our DFT code", "energy_above_hull_meV_per_atom": 33, "magnetic_order": "ferromagnetic", "kind_of_order_is_decided_in_this_method": false}, "notes_on_the_results": {"notes": ["By Löwdin's projections, Sb's p orbital along the axis of Vzz holds 1.15 electrons, and the two across it 1.16 each on average. These counts move charge from anions to cations, so they compare only between sites with like neighbours, and to about 0.03 electron. In our tests an imbalance of under 0.2 electron followed the gradient poorly.", "At La, Rh, Pd and Sn, a coarser mesh of k-points may change the gradient by up to a quarter, or by 0.04 × 10²¹ V/m² where it is small.", "The remaining notes are on the crystal's structure and ground state.", "The magnetic order is undecided, since the lowest states are too close to rank with confidence. DFT often gives a metal weak moments that the real one lacks, so this one's may not be real."]}, "run_times": {"this_property": ["Our DFT code, r²SCAN single point with electric field gradients, 2 runs (10 atoms, spin-polarised): 33 s (784 k-points) and 64 s (1,690 k-points) on 16 vCPUs (AMD EPYC).", "Our DFT code, r²SCAN single point (10 atoms, 512 k-points, spin-polarised): 69 s on 16 vCPUs (Intel Xeon).", "Together these used 44 vCPU-minutes."]}}